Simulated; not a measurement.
{"fragment": "CHCCHCHCCHO", "formula": "C6H4O", "face": "W(110)", "about": "Part of a network of reactions for the thermal atomic layer deposition of W on itself. The slab was cut from the crystal at rev-vdW-DF2's lattice (a = 3.172 Å), and is 6.7 Å thick, with its lowest 50% of atoms held. In rev-vdW-DF2's tests of this slab with Cl, CO and an adatom, a finer k-mesh than the energies' moved an energy of adsorption by up to 0.04 eV (2.1%), a wider cell (where the site was the same) by 0.010 eV (0.5%), and more held layers by 0.02 eV (0.8%), where the percentages are of those energies' mean size.", "method": "Plane-wave PAW DFT. rev-vdW-DF2 made the structures and vibrations, from starts that learned potentials proposed, and r²SCAN+rVV10, optB88-vdW and RPBE are single points on those structures. optB88-vdW is close kin to rev-vdW-DF2, so their agreement shows little, and RPBE has no dispersion, so it binds large fragments too weakly. A star marks what is adsorbed. Each fragment is alone in its cell on a clean face, where a film that grows is crowded and rough. Energies are electronic, with no zero-point energy unless they say so. The slab is W64, with its lowest 32 atoms held, in a cell of 1.14 nm² by 22.5 Å, with a dipole correction. Its k-mesh is 3×3 for structures and 3×3 for energies, which are extrapolated from a Gaussian smearing of 0.2 eV. Each energy had a search for lower electronic states. rev-vdW-DF2's also tested for a magnet, and the other methods have spin only where it found one. Free molecules and solids were relaxed in rev-vdW-DF2 too, in cells and meshes of their own, and each method has one cutoff for them and the slab. Atoms count as bonded within 1.22 times the sum of their covalent radii plus 0.1 Å, and hollows of different stacking aren't told apart. Wavenumbers are with the slab held still, so by the reduced mass the stretch of a bond to one of its atoms is too low, by up to about half where that atom is much the lighter.", "search": "The learned potential PET-MAD relaxed 112 starts, which were made by docking it at random sites. It then tried 96 changes to the lowest. Another learned potential relaxed 144 more starts. DFT relaxed 5 of the proposed structures.", "known_errors": ["Against 9 binding energies of H, O and small molecules on Ru, Rh and Ir, derived from measurements, the mean absolute error was 0.33 eV (29% of the mean size) in rev-vdW-DF2, 0.49 (43%) in r²SCAN+rVV10, 0.33 (29%) in optB88-vdW and 0.29 (25%) in RPBE. In rev-vdW-DF2, all of them were too strong. RPBE's error is mostly that of NH₃ and two alkanes, which it binds too weakly or not at all. In rev-vdW-DF2, 7 differences between them of over 0.2 eV (0.61 on average) were 25% off, and 100% had the right sign. So rev-vdW-DF2 missed our pass mark (0.2 eV and 25%, with differences under 50% off and 85% right in sign). Trends between faces are barely tested. No measured case had a halogen, a precursor or a large ligand, or was on Mo or a compound.", "A random 75 early fragments were searched again, about three times as hard and from another seed. In rev-vdW-DF2 that found a state over 0.1 eV lower (3% of a mean formation energy) in 6 of them, by at most 0.8 eV. The larger ones among them had had about 50 to 65 starts on PET-MAD, where later ones have 112."], "first_starts_that_became_something_else_on_PET-MAD": {"CHCCHCHCCH* + O*": 8, "cyclo[C(CHO)CHCCHCH]*": 2, "CHCCHCHC* + CO* + H*": 1}, "formation_energy_eV": {"reaction": "6 CH4(g) + H2O(g) → CHCCHCHCCHO* + 11 H2(g)", "rev-vdW-DF2": 3.23, "r²SCAN+rVV10": 3.64, "optB88-vdW": 3.38, "RPBE": 5.71, "range": "2.48 eV, 62% of their mean size (0.41 eV without RPBE)", "signs": "agree"}, "in_rev-vdW-DF2": {"bonded": "C to 3 W (×2); C to 1 W (×3); C to 2 W; O to 2 W", "bonds_to_the_slab_Å": {"C1–W(s)": [2.18, 2.29, 2.35], "C3–W(s)": [2.15, 2.17, 2.45], "C4–W(s)": [2.36], "C6–W(s)": [2.57], "C8–W(s)": [2.19, 2.3], "C9–W(s)": [2.33], "O11–W(s)": [2.12, 2.2]}, "own_bonds_Å": {"C1–C3": 1.44, "C3–C4": 1.43, "C4–C6": 1.41, "C6–C8": 1.47, "C8–C9": 1.43, "C9–O11": 1.4}, "bader_charge_e": -2.56, "bader_charges_e": {"C1": -0.65, "C3": -0.62, "C4": -0.09, "C6": -0.12, "C8": -0.45, "C9": 0.29, "O11": -1.12}, "work_function_eV": {"clean": 5.02, "with_it": 4.44}, "d_band_centre_of_the_bonded_atoms_when_clean_eV": 0.0, "largest_move_of_a_slab_atom_Å": 0.11, "wavenumbers_cm-1": "134 195 241 282 309 316 346 374 432 446 452 514 547 578 682 761 766 795 888 911 990 1036 1067 1175 1241 1287 1326 1407 1430 2951 2981 3022 3029", "poses_and_their_eV_above_it_on_the_structures_mesh": [["C to 3 W (×2); C to 1 W (×3); C to 2 W; O to 2 W", 0.0], ["C to 3 W (×2); C to 2 W (×3); C to 1 W; O to 2 W", 0.24], ["C to 3 W (×3); C to 2 W; O to 2 W", 0.28], ["C to 3 W (×3); C to 1 W (×2); C to 2 W; O to 3 W", 0.31], ["C to 3 W (×3); C to 1 W (×2); C to 2 W; O to 2 W", 0.44]], "structure_Å": "C1 0.00 0.00 1.55; H2 0.39 -0.30 2.54; C3 -1.29 0.63 1.51; C4 -2.14 1.39 2.38; H5 -1.67 2.14 3.03; C6 -3.55 1.41 2.34; H7 -3.95 2.23 2.96; C8 -4.58 0.53 1.77; C9 -5.88 1.09 2.04; H10 -6.04 1.81 2.85; O11 -7.06 0.45 1.67; W(s) -1.54 -0.92 0.03; W(s) 1.24 -0.92 0.02; W(s) 0.37 1.70 0.06; W(s) -2.40 1.81 0.07; W(s) -4.23 -0.86 0.11; W(s) -5.15 1.82 -0.04; W(s) -7.00 -0.92 0.06; W(s) -7.92 1.69 0.08"}, "run_times": ["a search for a fragment's poses with the learned potential PET-MAD (75 atoms): 549 s on 16 vCPUs (AMD EPYC).", "relaxations with a learned potential, and not DFT (75 atoms): 14 s on one shared H100.", "rev-vdW-DF2 relaxation of a slab, 6 runs (64 to 75 atoms): 78 to 375 s each on 16 vCPUs (AMD EPYC, Intel Xeon).", "rev-vdW-DF2 single point on a slab, with a search for lower electronic states, 3 runs (64 to 75 atoms): 35 to 533 s each on 16 vCPUs (AMD EPYC).", "r²SCAN+rVV10 single point on a slab, with a search for lower electronic states, 2 runs (64 to 75 atoms): 177 to 196 s each on 16 vCPUs (AMD EPYC, Intel Xeon).", "optB88-vdW single point on a slab, with a search for lower electronic states, 2 runs (64 to 75 atoms): 75 to 87 s each on 16 vCPUs (AMD EPYC).", "RPBE single point on a slab, with a search for lower electronic states, 2 runs (64 to 75 atoms): 36 to 101 s each on 16 vCPUs (AMD EPYC).", "rev-vdW-DF2 force constants of an adsorbate by finite differences in the DFT code, 2 runs (75 atoms): 1,117 to 2,353 s each on 16 vCPUs (AMD EPYC, Intel Xeon)."]}